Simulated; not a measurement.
{"formula": "GdNi", "space_group": "Cmcm", "property": "relaxed structure and ground state", "method": {"name": "AM05", "program": "VASP 6.6.1", "in_general": "The crystal is relaxed with density functional theory in VASP, a plane-wave PAW code, using AM05, a GGA functional, with spin. DFT starts from a learned potential's guess (PET-MAD or PET-OMat) where that lies near the starting structure, and from the starting structure too where the guess goes far. A few collinear magnetic orders are tried wherever a moment survives, and the relaxation keeps the starting symmetry unless such an order lowers it. All this is at 0 K, for perfectly ordered crystals, without zero-point energy, spin–orbit coupling, a Hubbard U or long-range dispersion forces. VASP gives the energies, forces and stresses, and our own optimiser moves the atoms and the cell, with the stress corrected for the finite cutoff."}, "structure": {"cell": {"a": 3.675, "b": 10.163, "c": 4.177}, "sites": [["Gd", "4c", 0, 0.1386, 0.25], ["Ni", "4c", 0, 0.4277, 0.25]], "relaxed_in": "AM05", "starting_structure": "a measured one from the Crystallography Open Database", "before_relaxation": {"space_group": "Cmcm", "cell": {"a": 3.778, "b": 10.365, "c": 4.221}, "sites": [["Gd", "4c", 0, 0.14, 0.25], ["Ni", "4c", 0, 0.428, 0.25]]}}, "values": {"volume_Å3_per_atom": 19.5, "density_g_per_cm3": 9.19, "formation_energy_eV_per_atom": -0.369, "band_gap_eV": 0.0, "magnetic_order": "antiferromagnetic", "net_spin_moment_μB_per_formula_unit": 0.0, "largest_atomic_spin_moment_μB": 6.95}, "measured": ["Measured at an unlisted temperature: a = 3.778 Å, b = 10.365 Å and c = 4.221 Å (Blanco et al., Journal of Physics: Condensed Matter 4, 8233, 1992; COD 1539780). The relaxed volume is 5.6% smaller. In the measured cell, the relaxed fractional coordinates put every atom within 0.02 Å of its measured place."], "notes_on_the_results": {"notes": ["Relaxed GdNi: space group Cmcm, 4 atoms in the primitive cell, 19.50 Å³ per atom, 9.19 g/cm³", "Neighbours: Gd has 7 Ni (2 at 2.82, 4 at 2.86 and 1 at 2.94 Å) and 8 Gd (2 at 3.51, 4 at 3.59 and 2 at 3.67 Å). Ni has 2 Ni at 2.55 Å (110° apart) and 7 Gd (2 at 2.82, 4 at 2.86 and 1 at 2.94 Å).", "Formation energy: −0.369 eV per atom, from hcp Gd (space group P6_3/mmc, antiferromagnetic in AM05, unlike the real metal) and ferromagnetic fcc Ni (space group Fm-3m).", "Magnetism: undecided, since the lowest states are too close to rank with confidence. One has a net moment of 7.2 μB per formula unit, and the results here are for another, which is antiferromagnetic, with no net moment. Spins are opposed in all of the Gd–Gd pairs at 3.51 Å and in half at 3.59 Å. The spins form (110) layers 1.0 to 2.5 Å apart, two up and two down. The moments within atomic spheres, whose radii are about 0.4 of each atom's shortest bond and so grow with it, are Gd ±6.95 μB.", "This is the lowest state found from nine collinear starts. On the structure relaxed from parallel spins, rougher runs with fewer k-points give the states these energies in meV per Gd, by the share of Gd–Gd pairs that are opposed: this order (all at 3.51 Å, half at 3.58 Å and all at 3.69 Å), −3.1; half at 3.51 Å, half at 3.58 Å and all at 3.69 Å, −0.7; parallel, 0; all at 3.51 Å, all at 3.58 Å and none at 3.69 Å, +1.8. With each relaxed and with the full k-points, this state lies 2.7 meV per Gd below parallel spins. The list leaves out further states, from +1.8 up.", "Band gap (AM05): none, so it is a metal. The density of states at the Fermi level, averaged over about 0.1 eV, is 0.74 per eV per atom."]}, "run_times": {"this_calculation": ["VASP, AM05 single point, 13 runs (spin-polarised): from 36 s (4 atoms, 75 k-points, light settings) to 39 min (8 atoms, 720 k-points) on 16 vCPUs, summing to 84 min.", "The learned potential PET-OMat, finite-difference Hessian to precondition DFT's relaxation, 3 runs: from 7 s (4 atoms) to 8 s (8 atoms) on 4 vCPUs (Intel Xeon), summing to 22 s.", "VASP, AM05 relaxation, 3 runs (spin-polarised): from 4.3 min (4 atoms, 240 k-points, 5 steps) to 2.0 h (8 atoms, 720 k-points, 4 steps) on 16 vCPUs, summing to 2.4 h.", "VASP, AM05 single point with band energies (8 atoms, 720 k-points, bands at 224 k-points, spin-polarised): 65 min on 16 vCPUs (AMD EPYC).", "Together these used 78 vCPU-hours."]}}